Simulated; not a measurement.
{"formula": "Ag2Te", "space_group": "P2_1/c", "property": "relaxed structure and ground state", "method": {"name": "HSEsol", "program": "dft", "in_general": "The crystal is relaxed with density functional theory in a plane-wave PAW code, using HSEsol, a hybrid of PBEsol with a quarter of exact exchange at short range, with spin. DFT starts from a learned potential's guess (PET-MAD or PET-OMat) where that lies near the starting structure, and from the starting structure too where the guess goes far. A few collinear magnetic orders are tried wherever a moment survives, and the relaxation keeps the starting symmetry unless such an order lowers it. All this is at 0 K, for perfectly ordered crystals, without zero-point energy, spin–orbit coupling, a Hubbard U or long-range dispersion forces. Here r²SCAN relaxes each crystal first and searches its magnetic orders. HSEsol then relaxes it again on a coarser k-mesh, and its energy is corrected to the usual mesh by the change that r²SCAN shows between the two. In HSE06, where we tested it, that leaves an error of about 2 meV per atom in an insulator, and up to 20 in a metal. Where both functionals give a crystal no moments and a gap of over 0.15 eV, and r²SCAN shows that the coarser mesh displaces its structure, that is corrected in the same way.", "caveats": ["HSEsol keeps HSE06's screening length, which HSE06's authors chose partly by its agreement with 13 solids' measured band gaps."]}, "notes": ["HSEsol began from r²SCAN's result, and ran on a coarser k-mesh. Its energy is corrected to the usual mesh by the change that r²SCAN shows between the two, which in a metal leaves it uncertain by 5 to 20 meV per atom."], "values": {"volume_Å3_per_atom": 22.14, "density_g_per_cm3": 8.58, "formation_energy_eV_per_atom": -0.137, "band_gap_eV": 0.0, "magnetic_order": "none"}, "structure": {"cell": {"a": 7.904, "b": 4.426, "c": 8.958, "beta": 122.04}, "sites": [["Ag", "4e", 0.0293, 0.1298, 0.1556], ["Ag", "4e", 0.3359, 0.6444, 0.3436], ["Te", "4e", 0.271, 0.1488, 0.5285]], "relaxed_in": "HSEsol", "starting_structure": "a measured one from the Crystallography Open Database", "before_relaxation": {"space_group": "P2_1/c", "cell": {"a": 8.058, "b": 4.468, "c": 8.977, "beta": 123.03}, "sites": [["Ag", "4e", 0.0188, 0.1507, 0.1478], ["Ag", "4e", 0.3327, 0.6617, 0.337], ["Te", "4e", 0.2718, 0.1584, 0.5293]]}}, "measured": ["Measured at 295 K: a = 8.058 Å, b = 4.468 Å, c = 8.977 Å and β = 123.03° (Acta Crystallographica C, 1993; COD 2001429). The relaxed volume is 2.0% smaller. In the measured cell, the relaxed fractional coordinates put every atom within 0.12 Å of its measured place."], "notes_on_the_results": {"notes": ["Relaxed Ag₂Te: space group P2_1/c, 12 atoms in the primitive cell, 22.14 Å³ per atom, 8.58 g/cm³", "Neighbours: Ag1 has 6 Ag at 2.82 to 3.09 Å and 4 Te at 2.84 to 3.08 Å. Ag2 has 4 Te at 2.83 to 2.98 Å and 4 Ag at 2.89 to 3.09 Å. Te has 8 Ag at 2.83 to 3.08 Å.", "Formation energy: −0.137 eV per atom, from fcc Ag (space group Fm-3m) and trigonal Te (space group P3_121).", "Magnetism: no moments. No lower state with moments came from a search in r²SCAN, or from a start with high spins in HSEsol.", "r²SCAN had relaxed the crystal to 23.05 Å³ per atom.", "Band gap (HSEsol): none, or under 0.05 eV. The band edges aren't followed once the gap has closed, so how far the bands overlap or have crossed is unknown."]}, "run_times": {"this_calculation": ["r²SCAN single point, 3 runs (12 atoms): from 12 s (120 k-points, light settings) to 27 s (32 k-points, spin-polarised) on 4 vCPUs, summing to 59 s.", "r²SCAN single point, 4 runs (12 atoms): from 9 s to 26 s (both of those: 120 k-points, spin-polarised, light settings) on 16 vCPUs (AMD EPYC), summing to 57 s.", "r²SCAN relaxation (12 atoms, 140 k-points, 6 steps): 37 s on 16 vCPUs (AMD EPYC).", "HSEsol single point, 4 runs (12 atoms, 48 k-points): from 2.7 min to 5.5 min (spin-polarised) on 16 vCPUs, summing to 15 min.", "PBEsol+U single point (12 atoms, 12 k-points, spin-polarised): 9 s on 4 vCPUs (AMD EPYC).", "HSEsol relaxation (12 atoms, 48 k-points, 6 steps): 9.1 min on 16 vCPUs (AMD EPYC).", "Together these used 7.0 vCPU-hours."]}}